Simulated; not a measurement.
{"series": "Reduction of Cr(III) with n × chloride, at a net charge of +3 − n, to Cr(II), with no proton", "what_changes": "the number of ligands, n", "about": "These values are gathered from the members' own records, and the series may have further members that aren't given here. A pair of members is compared in the methods that have both. The methods disagree on it if two put it in opposite orders, each by more than any stated margin, and it's otherwise too close to tell if one is within that margin. Signs are counted likewise. A percentage is null where the mean size is within the margin. Agreement between methods doesn't show that they're right.", "quantities": [{"quantity": "standard potential against the hydrogen electrode, in V, with 12 outer waters", "methods_and_checks": ["Single points in def2-TZVPD and SMD water, with any CCSD(T) in a local approximation (DLPNO) and near its basis limit, on B3LYP-D4's structures and vibrations of the lowest forms that a learned potential proposed, at 25 °C. Any CCSD(T) has ωB97M-V's outer waters. All methods share their arrangements, which scatter by about 6 kJ/mol a solute, so small differences between members may be chance. Against 76 potentials that were measured, or follow from measured constants, ωB97M-V's values with 12 outer waters were 0.20 V off on average (34% of their mean size), with a mean error of +0.12. The other methods' average misses were: PBE0-D3(BJ) 0.19, r²SCAN-D4 0.31, CCSD(T) 0.08 (on 12). Between like-charged cases that differ only in the ion or the ligand, the 104 changes were off by 35% of their measured mean size, and 96% of the 83 of 0.2 V or more had the right sign. Within one oxidation state, the 46 changes were off by 14% of their measured mean size, and 100% of the 35 of 0.2 V or more had the right sign. The check of ωB97M-V, whose marks were 0.3 V, 50% and 85%, was passed."], "members": [{"member": "n = 1", "note": "[CrCl(H₂O)₅]²⁺ + e⁻ ⇌ [CrCl(H₂O)₄]⁺ + H₂O.", "ωB97M-V": -0.26, "PBE0-D3(BJ)": -0.16, "r²SCAN-D4": -0.72}, {"member": "n = 2", "note": "[CrCl₂(H₂O)₄]⁺ + e⁻ ⇌ [CrCl₂(H₂O)₃] + H₂O.", "ωB97M-V": -0.35, "PBE0-D3(BJ)": -0.26, "r²SCAN-D4": -0.77}], "agreement": {"margin": 0.05, "all methods": {"on_each_member's_sign": {"agree": 2, "disagree": 0}, "on_each_pair's_order": {"agree": 0, "disagree": 0, "too_close_to_tell": 1}}, "PBE0-D3(BJ) against ωB97M-V": {"on_each_member's_sign": {"agree": 2, "disagree": 0}, "on_each_pair's_order": {"agree": 1, "disagree": 0}, "mean_difference": 0.095, "mean_absolute_difference_as_percent_of_the_mean_size": 31.1, "mean_absolute_difference_in_changes_between_members_as_percent_of_their_mean_size": 11.1}, "r²SCAN-D4 against ωB97M-V": {"on_each_member's_sign": {"agree": 2, "disagree": 0}, "on_each_pair's_order": {"agree": 0, "disagree": 0, "too_close_to_tell": 1}, "mean_difference": -0.44, "mean_absolute_difference_as_percent_of_the_mean_size": 144.3, "mean_absolute_difference_in_changes_between_members_as_percent_of_their_mean_size": 44.4}}}, {"quantity": "standard potential against the hydrogen electrode, in V, with no outer waters", "methods_and_checks": ["Single points in def2-TZVPD and SMD water, with any CCSD(T) in a local approximation (DLPNO) and near its basis limit, on B3LYP-D4's structures and vibrations of the lowest forms that a learned potential proposed, at 25 °C. Each species' form was chosen by ωB97M-V, allowing for outer waters, and so needn't be its lowest without them, or in another method. Against 76 potentials that were measured, or follow from measured constants, ωB97M-V's values with no outer waters were 0.47 V off on average (83% of their mean size), with a mean error of +0.43. The other methods' average misses were: PBE0-D3(BJ) 0.36, r²SCAN-D4 0.27, LC-ωPBE-D3(BJ) 0.44, CCSD(T) 0.29 (on 12). Between like-charged cases that differ only in the ion or the ligand, the 104 changes were off by 29% of their measured mean size, and 99% of the 83 of 0.2 V or more had the right sign. Within one oxidation state, the 46 changes were off by 18% of their measured mean size, and 100% of the 35 of 0.2 V or more had the right sign. The check of ωB97M-V, whose marks were 0.3 V, 50% and 85%, was missed."], "members": [{"member": "n = 1", "note": "[CrCl(H₂O)₅]²⁺ + e⁻ ⇌ [CrCl(H₂O)₄]⁺ + H₂O.", "ωB97M-V": 0.39, "PBE0-D3(BJ)": 0.23, "r²SCAN-D4": -0.24, "LC-ωPBE-D3(BJ)": 0.34}, {"member": "n = 2", "note": "[CrCl₂(H₂O)₄]⁺ + e⁻ ⇌ [CrCl₂(H₂O)₃] + H₂O.", "ωB97M-V": 0.19, "PBE0-D3(BJ)": 0.0, "r²SCAN-D4": -0.46, "LC-ωPBE-D3(BJ)": 0.12}], "agreement": {"margin": 0.05, "all methods": {"on_each_member's_sign": {"agree": 0, "disagree": 2}, "on_each_pair's_order": {"agree": 1, "disagree": 0}}, "PBE0-D3(BJ) against ωB97M-V": {"on_each_member's_sign": {"agree": 1, "disagree": 0, "too_close_to_tell": 1}, "on_each_pair's_order": {"agree": 1, "disagree": 0}, "mean_difference": -0.175, "mean_absolute_difference_as_percent_of_the_mean_size": 60.3, "mean_absolute_difference_in_changes_between_members_as_percent_of_their_mean_size": 15.0}, "r²SCAN-D4 against ωB97M-V": {"on_each_member's_sign": {"agree": 0, "disagree": 2}, "on_each_pair's_order": {"agree": 1, "disagree": 0}, "mean_difference": -0.64, "mean_absolute_difference_as_percent_of_the_mean_size": 220.7, "mean_absolute_difference_in_changes_between_members_as_percent_of_their_mean_size": 10.0}, "LC-ωPBE-D3(BJ) against ωB97M-V": {"on_each_member's_sign": {"agree": 2, "disagree": 0}, "on_each_pair's_order": {"agree": 1, "disagree": 0}, "mean_difference": -0.06, "mean_absolute_difference_as_percent_of_the_mean_size": 20.7, "mean_absolute_difference_in_changes_between_members_as_percent_of_their_mean_size": 10.0}}}]}